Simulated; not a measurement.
{"formula": "ErTaO4", "space_group": "P2/c", "property": "electric field gradients and quadrupole couplings", "method": {"name": "r²SCAN", "program": "our DFT code", "known_error": "In our tests on 74 crystals, 83 quadrupole couplings of various elements lay typically 10% from the measured ones, and within 25% four times in five, though small ones can be far off."}, "notes": ["The gradients are for atoms at rest. Vzz is the tensor's principal value of largest size. A coupling is the size of eQVzz/h, for the isotope's tabulated quadrupole moment Q (Stone, IAEA, INDC(NDS)-0833, 2021). A site's number counts its element's sites in the structure's order.", "Spin–orbit coupling is left out, which can move the gradients at and beside Ta. In our tests it moved some heavy elements' by next to nothing, and Bi's in Bi₂Se₃ by over half.", "Any hyperfine field from the 4f moments of Er is left out.", "The remaining notes are on the crystal's structure and ground state.", "Er is calculated as trivalent, with its 4f electrons held in the core, so their moment and levels are left out. Its PAW file is pslibrary's, regenerated with an added f projector that was set by agreement with VASP.", "The gap in r²SCAN is usually too narrow, but the 4f levels that are left out, above all Pr's and Tb's, can really lie inside a wide gap, and make the real one narrower still.", "The ground state's values with spin–orbit coupling are our DFT code's without it, plus the changes that VASP finds in r²SCAN, since our DFT code can't add it with our PAW files that hold 4f electrons in the core."], "caution": "Some of these results are doubtful; see the notes after them.", "structure": {"cell": {"a": 5.077, "b": 5.405, "c": 5.265, "beta": 96.34}, "sites": [["Er", "2e", 0, 0.2344, 0.25], ["Ta", "2f", 0.5, 0.6978, 0.25], ["O", "4g", 0.2495, 0.0802, 0.596], ["O", "4g", 0.2655, 0.4375, 0.9913]], "relaxed_in": "r²SCAN", "starting_structure": "a calculated one from the Materials Project"}, "values": {"sites": {"Er": {"Vzz_1e21_V_per_m2": null}, "Ta": {"Vzz_1e21_V_per_m2": -30.4, "asymmetry": 0.2, "isotope": "181Ta", "quadrupole_coupling_size_MHz": 2332, "highest_NQR_line_MHz": 498}, "O1": {"Vzz_1e21_V_per_m2": 0.97, "asymmetry": 0.95, "Vzz_axis": "at 64° to its shortest bond (to Ta)", "isotope": "17O", "quadrupole_coupling_size_MHz": 0.6, "highest_NQR_line_MHz": 0.16}, "O2": {"Vzz_1e21_V_per_m2": 1.63, "asymmetry": 0.92, "Vzz_axis": "at 32° to its shortest bond (to Ta)", "isotope": "17O", "quadrupole_coupling_size_MHz": 1.01, "highest_NQR_line_MHz": 0.27}}}, "ground_state": {"method": "r²SCAN", "program": "our DFT code", "energy_above_hull_meV_per_atom": 0, "magnetic_order_without_4f_moments": "none"}, "notes_on_the_results": {"notes": ["In 10²¹ V/m², Vzz comes out as −9.28 (asymmetry 0.34) at Er. That isn't given as a value, since the 4f electrons are frozen as a round shell, which leaves out their own gradient.", "By Löwdin's projections, O1's p orbital along the axis of Vzz holds 1.64 electrons, and the two across it 1.65 each on average; O2's p orbital along the axis of Vzz holds 1.63 electrons, and the two across it 1.68 each on average. These counts move charge from anions to cations, so they compare only between sites with like neighbours, and to about 0.03 electron. In our tests an imbalance of under 0.2 electron followed the gradient poorly.", "Where the asymmetry is near 1, Vzz's sign and axis say little."]}, "run_times": {"this_property": ["Our DFT code, r²SCAN single point with electric field gradients (12 atoms, 280 k-points): 17 s on 4 vCPUs (AMD EPYC).", "Our DFT code, r²SCAN single point (12 atoms, 280 k-points): 26 s on 4 vCPUs (AMD EPYC).", "Together these used 2.9 vCPU-minutes."]}}